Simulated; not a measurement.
{"formula": "WMoTe2S2", "space_group": "P-6m2", "property": "lattice thermal conductivity", "of": {"temperature_K": 600}, "method": {"name": "the phonons' Boltzmann equation with three-phonon, four-phonon and isotope scattering but none by electrons, and wave-like tunnelling between branches, on forces from r²SCAN+rVV10", "program": "The DFT code, phono3py 4.13 and FourPhonon 1.3, with our own scripts for the force constants", "known_error": "In our test of r²SCAN+rVV10 near 300 K on 14 crystals of layers or chains, and none of molecules, it was typically a factor of 1.4 from the measured value, and mostly too high. None of those was a metal or a magnet, or held hydrogen."}, "notes": ["The conductivity is a mean over directions, for the perfect lattice as it is at 0 K, whether or not that survives to this temperature.", "The force constants were fitted to the forces in 124 randomly displaced supercells, without the long-range forces of Born charges, which need a gap.", "Across weak bonds the value is the least sure: in three layered crystals, other random supercells moved it by 11 to 24%, and the ratio of the best direction to the worst by up to 37%.", "The strongest bonds set the cubic forces' share, which says little of a loosely held atom.", "The carriers' medians are weighted by the heat that each mode carries, and that of the free path needn't be the product of the other two. These medians follow whichever modes still carry the heat, so more scattering can raise them.", "The carriers' speed along a direction is only its part that way, and the figures that name no direction are of the mean.", "Branches are counted from the lowest at each wavevector.", "The phonons' mesh has 2,205 wavevectors, and a listed mode's share of the heat is that of all its equivalent wavevectors together. The modes nearest Γ also stand for the longer waves that the mesh misses, so their shares, and those of the lowest frequencies, depend on the mesh.", "The grains' walls are taken to scatter every phonon. The values by axis within one grain include tunnelling.", "The crystal is taken as perfectly ordered, and any mixing of its elements on one kind of site, as in a solid solution, would usually lower the conductivity, and greatly if their masses differ widely.", "The heat capacity and the diffusivity too are the vibrations' alone.", "The supercells' electrons are smeared by 0.2 eV, which weakens any anomaly that comes from the Fermi surface.", "Wavevectors q are in the reciprocal axes of the conventional cell.", "The values leave out spin–orbit coupling."], "caution": "The crystal's structure or ground state is in some doubt; see the notes after the results.", "values": {"conductivity_W_per_m_K": 18, "conductivity_by_axis_W_per_m_K": {"a": 26, "b": 26, "c": 0.69}, "isotopically_pure_conductivity_W_per_m_K": 19, "conductivity_in_100_nm_grains_W_per_m_K": 10, "conductivity_by_axis_within_one_100_nm_grain_W_per_m_K": {"a": 15, "b": 15, "c": 0.29}, "frequency_below_which_heat_is_carried_in_100_nm_grains_cm-1": {"50%": 89, "90%": 131}, "percent_of_heat_by_the_lowest_three_branches_in_100_nm_grains": 37, "lattice_thermal_diffusivity_mm2_per_s": 9.5, "isochoric_heat_capacity_MJ_per_m3_K": 1.87, "heat_carriers": {"median_free_path_nm": 84, "median_speed_km_per_s": 2.5, "median_lifetime_ps": 24, "percent_of_heat_capacity_that_carries_half_the_heat": 4.6}, "heat_carriers_along_the_best_direction": {"median_speed_km_per_s": 2.1, "median_lifetime_ps": 24, "percent_of_heat_capacity_that_carries_half_the_heat": 2.9}, "heat_carriers_along_the_worst_direction": {"median_speed_km_per_s": 1.4, "median_lifetime_ps": 57, "percent_of_heat_capacity_that_carries_half_the_heat": 0.05}, "frequency_below_which_heat_is_carried_cm-1": {"50%": 83, "90%": 127}, "percent_of_heat_by_frequency_cm-1": {"0 to 40": 15, "40 to 60": 17, "60 to 80": 16, "80 to 100": 17, "100 to 120": 19, "120 to 140": 12, "over 140": 5}, "percent_of_heat_by_branch": {"1": 10, "2": 11, "3": 14, "4": 19, "5": 17, "6": 24, "7 to 18": 5}, "modes_that_carry_the_most_heat": [{"branch": 3, "at": "q = (1/21, 0, 1/5)", "equivalent_wavevectors": 12, "frequency_cm-1": 27, "speed_km_per_s": 4.4, "lifetime_ps": 55, "percent_of_heat": 1.7}, {"branch": 6, "at": "q = (1/7, 1/21, 1/5)", "equivalent_wavevectors": 24, "frequency_cm-1": 92, "speed_km_per_s": 3.6, "lifetime_ps": 31, "percent_of_heat": 1.2}, {"branch": 6, "at": "q = (1/7, 1/21, 2/5)", "equivalent_wavevectors": 24, "frequency_cm-1": 92, "speed_km_per_s": 3.6, "lifetime_ps": 31, "percent_of_heat": 1.2}, {"branch": 3, "at": "q = (1/21, 0, 0)", "equivalent_wavevectors": 6, "frequency_cm-1": 26, "speed_km_per_s": 4.7, "lifetime_ps": 60, "percent_of_heat": 1.2}, {"branch": 6, "at": "q = (2/21, 1/21, 2/5)", "equivalent_wavevectors": 24, "frequency_cm-1": 71, "speed_km_per_s": 4.1, "lifetime_ps": 20, "percent_of_heat": 1.0}, {"branch": 6, "at": "q = (2/21, 1/21, 1/5)", "equivalent_wavevectors": 24, "frequency_cm-1": 71, "speed_km_per_s": 4.1, "lifetime_ps": 20, "percent_of_heat": 1.0}, {"branch": 6, "at": "q = (1/7, 2/21, 2/5)", "equivalent_wavevectors": 24, "frequency_cm-1": 105, "speed_km_per_s": 3.1, "lifetime_ps": 24, "percent_of_heat": 0.8}, {"branch": 6, "at": "q = (1/7, 2/21, 1/5)", "equivalent_wavevectors": 24, "frequency_cm-1": 105, "speed_km_per_s": 3.1, "lifetime_ps": 24, "percent_of_heat": 0.8}], "heat_capacity_weighted_anharmonic_linewidth_percent_of_frequency": 0.77, "cubic_forces_at_classical_thermal_displacements_percent_of_harmonic": 19, "four_phonon_percent_of_heat_carrying_phonons_scattering": 10, "tunnelling_percent_of_conductivity": 0}, "structure": {"cell": {"a": 3.334, "c": 13.416}, "sites": [["W", "1a", 0, 0, 0], ["Mo", "1d", "1/3", "2/3", 0.5], ["Te", "2g", 0, 0, 0.3601], ["S", "2h", "1/3", "2/3", 0.1126]], "relaxed_in": "r²SCAN+rVV10", "starting_structure": "a calculated one from the Alexandria database"}, "ground_state": {"method": "r²SCAN+rVV10", "program": "dft", "energy_above_hull_meV_per_atom": 90, "magnetic_order": "none"}, "notes_on_the_results": {"notes": ["In r²SCAN+rVV10 the crystal has no gap, or one of under 0.1 eV. Heat that electrons carry, which is most of a good metal's, is left out, and so is their scattering of phonons. In our test, InAs, InSb and black phosphorus, whose calculated gaps are under 0.1 eV, came within 13% of their measured conductivities. Cu, TiC and θ-TaN came within 15% of the lattice's part in published calculations that have that scattering, but W was 4 times as high. Al was about 2 to 3.5 times as high as published even without it. TiN, HfN, TaC and NbC, which were checked for their high values, were 4 to 9 times as high as published lattice parts.", "The conductivity would be 21% higher without four-phonon scattering, and 24% lower in the relaxation-time approximation. The rise without four-phonon scattering is more than those collisions' share suggests, partly since it rests on modes with little other scattering, which are sampled coarsely.", "Our own correction for the longest sound waves, which phono3py's mesh samples poorly, gives 2% of the conductivity.", "By the fitted force constants, the lowest optical mode at Γ is 24 cm⁻¹, moving the atoms mostly perpendicular to c, with 44% of its kinetic energy on W, 30% on Te, 15% on S and 11% on Mo; and the lowest mode of the waves that double the cell, at A, is 15 cm⁻¹, moving the atoms mostly perpendicular to c, with 73% of its kinetic energy on Te and 27% on Mo. Under 40 cm⁻¹ the fit can be off by tens of cm⁻¹, and can hide a weak instability. A mode can be low because its atoms are heavy, so these shares needn't show which atom is held most loosely.", "A separate calculation of its harmonic spectrum, by frozen waves, found no imaginary mode at its own wavevectors.", "The remaining notes are on the crystal's structure and ground state.", "The ground state's bands, in r²SCAN+rVV10, touch or overlap only slightly, and that functional can close a real gap."]}, "run_times": {"this_property": ["Drawing of randomly displaced supercells: 1 s on 4 vCPUs (AMD EPYC).", "r²SCAN+rVV10 single point, 128 runs: from 7 s (18 atoms, 50 k-points) to 1.9 min (30 atoms, 72 k-points) on 16 vCPUs, summing to 48 min.", "phono3py and FourPhonon, phonon Boltzmann transport with three-phonon scattering and randomly sampled four-phonon processes, after a fit of force constants to given forces (6 atoms, 2,205 three-phonon q-points): 4.5 min on 16 vCPUs (AMD EPYC).", "Together these used 14 vCPU-hours."]}}